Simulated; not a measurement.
{"formula": "Ba3Sn2As4", "space_group": "C2/c", "property": "Mössbauer parameters", "of": {"nucleus": "119Sn"}, "method": {"name": "r²SCAN+rVV10", "program": "dft", "known_error": "In our tests its isomer shifts missed 27 measured ones by 0.12 mm/s on average, and its splittings were typically a quarter off, and too large for tin(II)."}, "notes": ["The parameters are for atoms at rest. Velocities are for the γ ray of 23.87 keV. The splitting has the sign of eQVzz, for the excited level's tabulated quadrupole moment Q of −132 mb (Stone, IAEA, INDC(NDS)-0833, 2021).", "The isomer shift is against CaSnO₃ or SnO₂, from the density at the nucleus by a straight line that is fitted to the measured shifts of 27 sites. How well it ranks similar crystals hasn't been tested.", "Spin–orbit coupling is left out, which can move the gradients at and beside Sn. In our tests it moved some heavy elements' by next to nothing, and Bi's in Bi₂Se₃ by over half."], "caution": "The crystal's structure or ground state is in some doubt; see the notes after the results.", "values": {"sites": {"Sn": {"isomer_shift_mm_per_s": 1.87, "quadrupole_splitting_mm_per_s": 0.86, "Vzz_1e21_V_per_m2": -9.9, "asymmetry": 0.52, "Vzz_axis": "at 38° to its shortest bond (to As)"}}}, "structure": {"cell": {"a": 10.062, "b": 17.969, "c": 7.806, "beta": 121.5}, "sites": [["Ba", "4e", 0, 0.0607, 0.25], ["Ba", "4e", 0, 0.5631, 0.25], ["Ba", "4e", 0, 0.8128, 0.25], ["Sn", "8f", 0.1616, 0.3242, 0.3454], ["As", "8f", 0.2423, 0.0599, 0.7507], ["As", "8f", 0.2449, 0.1937, 0.2651]], "relaxed_in": "r²SCAN+rVV10", "starting_structure": "a calculated one from the Open Quantum Materials Database"}, "ground_state": {"method": "r²SCAN+rVV10", "program": "dft", "energy_above_hull_meV_per_atom": 22, "magnetic_order": "none"}, "notes_on_the_results": {"notes": ["By Löwdin's projections, Sn's valence shell holds 1.30 s and 2.33 p electrons, of which the p orbital along the axis of Vzz holds 0.85 electrons, and the two across it 0.74 each on average. These counts move charge from anions to cations, so they compare only between sites with like neighbours, and to about 0.03 electron. In our tests an imbalance of under 0.2 electron followed the gradient poorly. In a few test crystals an s electron was worth about +3.6 mm/s of shift, and a p electron −0.4.", "The remaining notes are on the crystal's structure and ground state.", "The crystal lies 22 meV per atom above another structure of this formula, a measured one (COD 7223828) in space group P2_1/c.", "At its size, the gap in r²SCAN+rVV10 is typically 20 to 40% too narrow, by our tests, and can be under half the real one."]}, "run_times": {"this_property": ["r²SCAN+rVV10 single point with electric field gradients (18 atoms, 75 k-points): 17 s on 16 vCPUs (AMD EPYC).", "r²SCAN+rVV10 single point (18 atoms, 75 k-points): 24 s on 16 vCPUs (AMD EPYC).", "Together these used 11 vCPU-minutes."]}}